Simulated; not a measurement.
{"formula": "V8Cr2Co", "space_group": "C2/m", "property": "relaxed structure and formation energy", "method": {"name": "r²SCAN", "program": "dft", "known_error": "On alloys and other crystals with few anions or none in our tests, it missed measured formation enthalpies by 0.05 eV per atom and volumes by 1.5% on average. Its competing phases and elements may have used any of our builds. Put on one zero, their energies agreed within 0.13 meV per atom in nine of ten, but about one magnetic run in fifty ended in another state."}, "notes": ["A learned potential took the relaxation's first steps, and DFT finished it. No distortion of lower symmetry was looked for, except any that an order of spins or orbitals brings, so the crystal may be unstable against one.", "The hull is built from a list of measured and predicted phases of these elements, in the same method. Most of those were relaxed by a learned potential and then loosely by DFT, which in a few left the potential's cell as it was.", "In our tests the cohesive energies of 22 transition metals missed by 0.4 eV per atom on average, and a compound carries its elements' errors in proportion.", "The states at the Fermi level are averaged over about 0.1 eV.", "A label such as V1 counts that element's sites, in the structure's order.", "The formation energy is relative to bcc V, antiferromagnetic bcc Cr and ferromagnetic fcc Co (lower in r²SCAN than its usual form).", "Our list of phases has no other structure of this formula, so none was compared.", "r²SCAN puts the magnetic metals Cr, Fe and Co too low in energy beside many of their compounds, so one that has been made can seem unstable, most of all where that element is among its competing phases. In our tests, the formation energies of CoSb, Co₂P, Zr₂Co, HfCo₂, FeGe, FeSi and Cr₃Si lay about 0.1 to 0.2 eV per atom above measured ones, but those of Pt's alloys with Cr or Fe (CrPt₃, FePt, FePt₃ and Fe₃Pt) lay about as far below."], "caution": "Some of these results are doubtful; see the notes after them.", "structure": {"cell": {"a": 12.147, "b": 4.099, "c": 6.414, "beta": 120.81}, "sites": [["V", "4i", 0.0954, 0, 0.455], ["V", "4i", 0.181, 0, 0.9164], ["V", "4i", 0.362, 0, 0.8106], ["V", "4i", 0.4516, 0, 0.2733], ["Cr", "4i", 0.2734, 0, 0.363], ["Co", "2a", 0, 0, 0]], "relaxed_in": "r²SCAN", "before_relaxation": {"source": "a calculated one from the Alexandria database", "space_group": "C2/m", "cell": {"a": 12.167, "b": 4.146, "c": 6.434, "beta": 120.58}, "sites": [["V", "4i", 0.0952, 0, 0.4556], ["V", "4i", 0.1813, 0, 0.9155], ["V", "4i", 0.3624, 0, 0.8117], ["V", "4i", 0.452, 0, 0.2734], ["Cr", "4i", 0.2736, 0, 0.3634], ["Co", "2a", 0, 0, 0]]}}, "values": {"formation_energy_eV_per_atom": -0.037, "energy_above_hull_meV_per_atom": 21, "cohesive_energy_eV_per_atom": 4.5, "band_gap_eV": 0.0, "states_at_fermi_level_per_eV_per_atom": 0.83, "unenhanced_sommerfeld_coefficient_mJ_per_K2_per_mol_of_atoms": 1.95, "density_g_per_cm3": 6.91, "volume_Å3_per_atom": 12.47, "magnetic_order": "none", "dimensions_of_bonding": 3, "is_polar": false, "nearest_neighbours_Å": {"V–Cr": 2.48, "V–V": 2.5, "V–Co": 2.52}, "neighbours": {"V1": "3 Cr (2 at 2.49 and 1 at 2.52 Å), 1 Co at 2.53 Å and 10 V at 2.55 to 2.96 Å", "V2": "3 Cr (1 at 2.48 and 2 at 2.95 Å), 10 V at 2.50 to 2.96 Å and 1 Co at 2.52 Å", "V3": "3 Cr at 2.50 Å, 2 Co at 2.53 Å and 9 V at 2.58 to 2.97 Å", "V4": "10 V at 2.50 to 2.93 Å, 2 Cr at 2.51 and 2.93 Å and 2 Co at 2.95 Å", "Cr": "11 V (8 at 2.48 to 2.52 and 3 at 2.93 to 2.95 Å), 1 Co at 2.92 Å and 2 Cr at 2.94 Å", "Co": "12 V (2 at 2.52, 6 at 2.53 and 4 at 2.95 Å) and 2 Cr at 2.92 Å"}, "lowest_mixture_of_other_formulas": [{"formula": "V", "share_of_atoms": 0.455}, {"formula": "V3Co", "space_group": "Pm-3n", "share_of_atoms": 0.364, "formation_energy_eV_per_atom": -0.16, "structure_is_from": "the Materials Project"}, {"formula": "Cr", "share_of_atoms": 0.182}], "energy_above_that_mixture_meV_per_atom": 21}, "notes_on_the_results": {"notes": ["The relaxed crystal is itself among the listed phases, one from Alexandria.", "Weak moments appear on a coarse mesh of k-points, but not on the finest. That is from parallel spins. Another start keeps up to 0.29 μB on an atom in its final run, but isn't counted as lower."]}, "run_times": {"relaxation_and_ground_state": ["The learned potential PET-OMat, first guess at the structure, which DFT may not use (11 atoms): 8 s on 4 vCPUs (Intel Xeon).", "r²SCAN single point, 2 runs (11 atoms): 13 s (240 k-points, light settings) and 24 s (72 k-points, spin-polarised) on 4 vCPUs (AMD EPYC).", "r²SCAN single point, 46 runs: from 10 s (11 atoms, 240 k-points, spin-polarised, light settings) to 3.3 min (22 atoms, 120 k-points, spin-polarised, light settings) on 16 vCPUs (AMD EPYC), summing to 31 min.", "r²SCAN relaxation, 15 runs (11 atoms): from 18 s (648 k-points, 5 steps) to 2.1 min (240 k-points, spin-polarised, 11 steps) on 16 vCPUs (AMD EPYC), summing to 13 min.", "r²SCAN single point, 3 runs (11 atoms, 240 k-points, spin-polarised, light settings): 57 s to 2.3 min each on 16 vCPUs (AMD EPYC), summing to 4.4 min.", "r²SCAN single point with band energies (11 atoms, 320 k-points, bands at 414 k-points): 19 s on 16 vCPUs (AMD EPYC).", "Together these used 13 vCPU-hours."]}}